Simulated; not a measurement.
{"formula": "FeCO3", "space_group": "R-3c", "property": "the elastic constants, and the bulk, shear and Young's moduli", "method": {"name": "small strains, starting from the crystal as relaxed in LAK", "program": "VASP 6.6.1", "run_in": "LAK", "as_run": ["VASP strained the relaxed crystal, in LAK."], "by_quantity": ["bulk modulus: LAK, Hill's mean"], "in_general": "The cell is strained slightly along each independent direction, its atoms are relaxed, and the elastic constants are read from the stresses, in the ground state's own method and magnetic order. The moduli are Hill's means for a dense polycrystal at 0 K. They say how a perfect crystal gives at first, and nothing of when it yields or breaks. Our DFT code, VASP or ABINIT gives the forces and stresses, and our own scripts fit the constants to them. Outside our DFT code they also relax the atoms, and they correct VASP's stress for its cutoff."}, "notes": ["VASP strained the relaxed crystal, in LAK."], "structure": {"cell": {"a": 4.715, "c": 15.449}, "sites": [["Fe", "6b", 0, 0, 0], ["C", "6a", 0, 0, 0.25], ["O", "18e", 0.2734, 0, 0.25]], "relaxed_in": "LAK", "starting_structure": "a measured one from the Crystallography Open Database"}, "values": {"bulk_modulus_in_GPa": 121, "shear_modulus_in_GPa": 46, "Young's_modulus_in_GPa": 123}, "notes_on_the_results": {"notes": ["Elastic constants in GPa (atoms relaxed under strains of about 1%, x along a and y in the plane of a and b, averaged over magnetic domains): C₁₁ = 220, C₁₂ = 115, C₁₃ = 80.6, C₃₃ = 141, C₄₄ = 41.9, C₁₄ = 9.9.", "A polycrystal, by Hill's mean: bulk modulus 121 GPa, shear modulus 46.2 GPa, Young's modulus 123 GPa, Poisson's ratio 0.33."]}, "run_times": {"this_calculation": ["The learned potential PET-OMat, finite-difference Hessian to precondition DFT's relaxation, 9 runs (10 atoms): 9 to 11 s each on 4 vCPUs (AMD EPYC), summing to 88 s.", "VASP, LAK relaxation in a fixed cell for the elastic constants, 9 runs (10 atoms, 200 k-points, spin-polarised): from 7.7 min (2 steps) to 90 min (4 steps) on 16 vCPUs, summing to 4.8 h.", "Together these used 78 vCPU-hours."]}}